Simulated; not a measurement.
{"fragment": "CCHNCC", "formula": "C4HN", "face": "Ni(111)", "about": "Part of a network of reactions for the thermal atomic layer deposition of Ni on itself. The slab was cut from the crystal at rev-vdW-DF2's lattice (a = 3.497 Å), and is 6.1 Å thick, with its lowest 50% of atoms held. It's a magnet in rev-vdW-DF2, with up to 0.7 μB on an atom, and the learned potentials that proposed its structures take no spin. In rev-vdW-DF2's tests of this slab with Cl, CO and an adatom, a finer k-mesh than the energies' moved an energy of adsorption by up to 0.01 eV (0.8%), a wider cell (where the site was the same) by 0.007 eV (0.4%), and more held layers by 0.01 eV (0.6%), where the percentages are of those energies' mean size. r²SCAN+rVV10 makes the clean slab a stronger magnet than rev-vdW-DF2 does (0.81 μB an atom against 0.65), and can stand apart on it: counted from CH₄ and H₂, it puts a C atom 0.48 eV higher, against at most 0.13 on the pure metals without spin.", "method": "Plane-wave PAW DFT. rev-vdW-DF2 made the structures and vibrations, from starts that learned potentials proposed, and r²SCAN+rVV10, optB88-vdW and RPBE are single points on those structures. optB88-vdW is close kin to rev-vdW-DF2, so their agreement shows little, and RPBE has no dispersion, so it binds large fragments too weakly. A star marks what is adsorbed. Each fragment is alone in its cell on a clean face, where a film that grows is crowded and rough. Energies are electronic, with no zero-point energy unless they say so. The slab is Ni64, with its lowest 32 atoms held, in a cell of 0.85 nm² by 22.5 Å, with a dipole correction. Its k-mesh is 2×2 shifted for structures and 3×3 shifted for energies, which are extrapolated from a Gaussian smearing of 0.2 eV. Each energy had a search for lower electronic states. rev-vdW-DF2's also tested for a magnet, and the other methods have spin only where it found one. Free molecules and solids were relaxed in rev-vdW-DF2 too, in cells and meshes of their own, and each method has one cutoff for them and the slab. Atoms count as bonded within 1.22 times the sum of their covalent radii plus 0.1 Å, and hollows of different stacking aren't told apart. Wavenumbers are with the slab held still, so by the reduced mass the stretch of a bond to one of its atoms is too low, by up to about half where that atom is much the lighter.", "search": "The learned potential PET-MAD relaxed 112 starts, which were made by docking it at random sites. It then tried 96 changes to the lowest. Another learned potential relaxed 144 more starts. DFT relaxed 5 of the proposed structures.", "known_errors": ["Against 9 binding energies of H, O and small molecules on Ru, Rh and Ir, derived from measurements, the mean absolute error was 0.33 eV (29% of the mean size) in rev-vdW-DF2, 0.49 (43%) in r²SCAN+rVV10, 0.33 (29%) in optB88-vdW and 0.29 (25%) in RPBE. In rev-vdW-DF2, all of them were too strong. RPBE's error is mostly that of NH₃ and two alkanes, which it binds too weakly or not at all. In rev-vdW-DF2, 7 differences between them of over 0.2 eV (0.61 on average) were 25% off, and 100% had the right sign. So rev-vdW-DF2 missed our pass mark (0.2 eV and 25%, with differences under 50% off and 85% right in sign). Trends between faces are barely tested. No measured case had a halogen, a precursor or a large ligand, or was on Mo or a compound.", "A random 75 early fragments were searched again, about three times as hard and from another seed. In rev-vdW-DF2 that found a state over 0.1 eV lower (3% of a mean formation energy) in 6 of them, by at most 0.8 eV. The larger ones among them had had about 50 to 65 starts on PET-MAD, where later ones have 112."], "first_starts_that_became_something_else_on_PET-MAD": {"CHCNCC*": 3, "cyclo[CCCCHN]*": 2, "CCCCHN*": 1}, "formation_energy_eV": {"reaction": "4 CH4(g) + NH3(g) → CCHNCC* + 9 H2(g)", "rev-vdW-DF2": 6.34, "r²SCAN+rVV10": 7.26, "optB88-vdW": 6.35, "RPBE": 7.91, "range": "1.57 eV, 23% of their mean size (0.92 eV without RPBE)", "signs": "agree"}, "in_rev-vdW-DF2": {"bonded": "C to 3 Ni (×2); C to 1 Ni", "bonds_to_the_slab_Å": {"C1–Ni(s)": [1.84, 1.93, 1.98], "C2–Ni(s)": [2.05], "C6–Ni(s)": [1.85, 1.87, 1.87]}, "own_bonds_Å": {"C1–C2": 1.33, "C2–N3": 1.28, "N3–C4": 1.34, "C4–H5": 1.09, "C4–C6": 1.42}, "bader_charge_e": -0.92, "bader_charges_e": {"C1": -0.32, "C2": 0.4, "N3": -1.16, "C4": 0.53, "H5": 0.08, "C6": -0.45}, "work_function_eV": {"clean": 5.33, "with_it": 5.27}, "d_band_centre_of_the_bonded_atoms_when_clean_eV": -1.46, "moment_of_the_cell_μB": {"clean": 41.45, "with_it": 39.07}, "largest_move_of_a_slab_atom_Å": 0.14, "wavenumbers_cm-1": "99 202 234 255 357 379 405 438 463 507 694 810 977 1143 1296 1312 1674 3065", "poses_and_their_eV_above_it_on_the_structures_mesh": [["C to 3 Ni (×2); C to 1 Ni", 0.0], ["C to 3 Ni (×2); C to 1 Ni", 0.03], ["C to 3 Ni (×3)", 0.09], ["C to 3 Ni (×2); C to 2 Ni", 0.41]], "structure_Å": "C1 0.00 0.00 1.31; C2 -1.15 0.02 1.96; N3 -2.04 -0.15 2.87; C4 -3.32 -0.43 2.57; H5 -4.03 -0.49 3.40; C6 -3.74 -0.68 1.24; Ni(s) -0.05 -1.47 0.07; Ni(s) -1.35 0.73 0.05; Ni(s) 1.20 0.72 0.11; Ni(s) -5.02 -1.44 0.14; Ni(s) -2.56 -1.47 0.01; Ni(s) -3.82 0.75 0.04"}, "run_times": ["a search for a fragment's poses with the learned potential PET-MAD (70 atoms): 674 s on 16 vCPUs (Intel Xeon).", "relaxations with a learned potential, and not DFT (70 atoms): 17 s on one shared H100.", "rev-vdW-DF2 relaxation of a slab, 6 runs (64 to 70 atoms): 78 to 372 s each on 16 vCPUs (AMD EPYC, Intel Xeon).", "rev-vdW-DF2 single point on a slab, with a search for lower electronic states, 3 runs (64 to 70 atoms): 145 to 247 s each on 16 vCPUs (AMD EPYC, Intel Xeon).", "r²SCAN+rVV10 single point on a slab, with a search for lower electronic states, 2 runs (64 to 70 atoms): 550 to 650 s each on 16 vCPUs (AMD EPYC, Intel Xeon).", "optB88-vdW single point on a slab, with a search for lower electronic states, 2 runs (64 to 70 atoms): 158 to 186 s each on 16 vCPUs (AMD EPYC).", "RPBE single point on a slab, with a search for lower electronic states, 2 runs (64 to 70 atoms): 316 to 411 s each on 16 vCPUs (Intel Xeon).", "rev-vdW-DF2 force constants of an adsorbate by finite differences in the DFT code (70 atoms): 672 s on 16 vCPUs (AMD EPYC)."]}